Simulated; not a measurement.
{"formula": "Cd2Br3F", "space_group": "C2/m", "property": "lattice thermal conductivity", "of": {"temperature_K": 300}, "method": {"name": "the phonons' Boltzmann equation with three-phonon, four-phonon and isotope scattering, and wave-like tunnelling between branches, on forces from r²SCAN+rVV10", "program": "The DFT code, phono3py 4.13 and FourPhonon 1.3, with our own scripts for the force constants", "known_error": "In our test of r²SCAN+rVV10 near 300 K on 14 crystals of layers or chains, and none of molecules, it was typically a factor of 1.4 from the measured value, and mostly too high."}, "notes": ["The crystal is taken as perfectly ordered, and any mixing of its elements on one kind of site, as in a solid solution, would usually lower the conductivity, and greatly if their masses differ widely.", "The conductivity is a mean over directions, for the perfect lattice as it is at 0 K, whether or not that survives to this temperature.", "The force constants were fitted to the forces in 118 randomly displaced supercells, with Born charges found by perturbation theory with r²SCAN.", "Across weak bonds the value is the least sure: in three layered crystals, other random supercells moved it by 11 to 24%, and the ratio of the best direction to the worst by up to 37%.", "The strongest bonds set the cubic forces' share, which says little of a loosely held atom.", "The carriers' medians are weighted by the heat that each mode carries, and that of the free path needn't be the product of the other two. These medians follow whichever modes still carry the heat, so more scattering can raise them.", "The carriers' speed along a direction is only its part that way, and the figures that name no direction are of the mean.", "Branches are counted from the lowest at each wavevector.", "The phonons' mesh has 850 wavevectors, and a listed mode's share of the heat is that of all its equivalent wavevectors together. The modes nearest Γ also stand for the longer waves that the mesh misses, so their shares, and those of the lowest frequencies, depend on the mesh.", "Tunnelling between branches is in the conductivity, and is left out of the shares of the heat and of the medians.", "An element's sites are numbered in the order in which the structure lists them.", "Wavevectors q are in the reciprocal axes of the conventional cell.", "The remaining notes are on the crystal's structure and ground state.", "The gap of a halide in r²SCAN+rVV10 is typically 25 to 35% too narrow, by our tests."], "caution": "Some of these results are doubtful; see the notes after them.", "values": {"conductivity_W_per_m_K": 1.5, "conductivity_by_axis_W_per_m_K": {"a": 0.7, "b": 2.6, "c": 1.4}, "principal_conductivities_W_per_m_K": [0.32, 1.4, 2.6], "isotopically_pure_conductivity_W_per_m_K": 1.5, "conductivity_in_100_nm_grains_W_per_m_K": 1.2, "conductivity_by_axis_within_one_100_nm_grain_W_per_m_K": {"a": 0.56, "b": 2.1, "c": 1.1}, "frequency_below_which_heat_is_carried_in_100_nm_grains_cm-1": {"50%": 40, "90%": 86}, "percent_of_heat_by_the_lowest_three_branches_in_100_nm_grains": 42, "lattice_thermal_diffusivity_mm2_per_s": 1.0, "isochoric_heat_capacity_MJ_per_m3_K": 1.42, "heat_carriers": {"median_free_path_nm": 12, "median_speed_km_per_s": 1.4, "median_lifetime_ps": 7.7, "percent_of_heat_capacity_that_carries_half_the_heat": 2.5}, "heat_carriers_along_the_best_direction": {"median_speed_km_per_s": 1.4, "median_lifetime_ps": 5.9, "percent_of_heat_capacity_that_carries_half_the_heat": 2.2}, "heat_carriers_along_the_worst_direction": {"median_speed_km_per_s": 0.73, "median_lifetime_ps": 25, "percent_of_heat_capacity_that_carries_half_the_heat": 0.2}, "frequency_below_which_heat_is_carried_cm-1": {"50%": 33, "90%": 77}, "percent_of_heat_by_frequency_cm-1": {"0 to 20": 31, "20 to 40": 28, "40 to 60": 17, "60 to 80": 15, "80 to 100": 4, "100 to 120": 2, "over 120": 3}, "percent_of_heat_by_branch": {"1": 13, "2": 20, "3": 18, "4": 3, "5": 7, "6": 5, "7 to 36": 33}, "modes_that_carry_the_most_heat": [{"branch": 3, "at": "q = (1/5, 1/17, 0)", "equivalent_wavevectors": 4, "frequency_cm-1": 18, "speed_km_per_s": 3.2, "lifetime_ps": 38, "percent_of_heat": 2.6}, {"branch": 3, "at": "q = (0, 1/17, 0)", "equivalent_wavevectors": 2, "frequency_cm-1": 17, "speed_km_per_s": 3.4, "lifetime_ps": 54, "percent_of_heat": 2.6}, {"branch": 2, "at": "q = (0, 1/17, 0)", "equivalent_wavevectors": 2, "frequency_cm-1": 9, "speed_km_per_s": 1.8, "lifetime_ps": 110, "percent_of_heat": 1.4}, {"branch": 3, "at": "q = (1/5, 1/17, −1/5)", "equivalent_wavevectors": 4, "frequency_cm-1": 22, "speed_km_per_s": 2.9, "lifetime_ps": 21, "percent_of_heat": 1.4}, {"branch": 3, "at": "q = (1/5, 0, −1/5)", "equivalent_wavevectors": 2, "frequency_cm-1": 14, "speed_km_per_s": 2.5, "lifetime_ps": 45, "percent_of_heat": 1.2}, {"branch": 2, "at": "q = (1/5, 0, −1/5)", "equivalent_wavevectors": 2, "frequency_cm-1": 9, "speed_km_per_s": 1.7, "lifetime_ps": 94, "percent_of_heat": 1.2}, {"branch": 3, "at": "q = (0, 1/17, 1/5)", "equivalent_wavevectors": 4, "frequency_cm-1": 23, "speed_km_per_s": 2.8, "lifetime_ps": 20, "percent_of_heat": 1.1}, {"branch": 2, "at": "q = (1/5, 1/17, −1/5)", "equivalent_wavevectors": 4, "frequency_cm-1": 12, "speed_km_per_s": 1.6, "lifetime_ps": 54, "percent_of_heat": 1.0}], "heat_capacity_weighted_anharmonic_linewidth_percent_of_frequency": 4.5, "cubic_forces_at_classical_thermal_displacements_percent_of_harmonic": 26, "four_phonon_percent_of_heat_carrying_phonons_scattering": 14, "tunnelling_percent_of_conductivity": 9}, "structure": {"cell": {"a": 17.014, "b": 3.879, "c": 12.653, "beta": 126.3}, "sites": [["Cd", "4i", 0.2174, 0, 0.0981], ["Cd", "4i", 0.2752, 0, 0.6484], ["Br", "4i", 0.0993, 0, 0.1776], ["Br", "4i", 0.3582, 0, 0.5138], ["Br", "4i", 0.3769, 0, 0.0997], ["F", "4i", 0.2272, 0, 0.7792]], "relaxed_in": "r²SCAN+rVV10", "starting_structure": "a calculated one from the Alexandria database"}, "ground_state": {"method": "r²SCAN+rVV10", "program": "dft", "energy_above_hull_meV_per_atom": 49, "magnetic_order": "none"}, "notes_on_the_results": {"notes": ["The direction of the lowest principal value lies along the normal to b and c.", "The conductivity would be 17% higher without four-phonon scattering, and 3% lower in the relaxation-time approximation.", "Our own correction for the longest sound waves, which phono3py's mesh samples poorly, gives 8% of the conductivity.", "The grains' walls are taken to scatter every phonon. The conductivity in grains includes 0.13 W/(m K) of tunnelling, which was calculated again with the walls' scattering added to the modes' widths. The values by axis within one grain include tunnelling.", "Tunnelling isn't calculated again for the mean values without four-phonon scattering and with one isotope of each element, but is held at 0.13 W/(m K).", "By the fitted force constants, the lowest optical mode at Γ is 28 cm⁻¹, with 53% of its kinetic energy on Cd (41% on Cd1 and 12% on Cd2) and 40% on Br (20% on Br3 and 12% on Br1); and the lowest mode of the waves that double the cell, at q = (0, 0, 1/2), is 10 cm⁻¹, with 48% of its kinetic energy on Br (26% on Br3 and 17% on Br1) and 48% on Cd (37% on Cd1 and 11% on Cd2). Under 40 cm⁻¹ the fit can be off by tens of cm⁻¹, and can hide a weak instability. A mode can be low because its atoms are heavy, so these shares needn't show which atom is held most loosely.", "At 300 K its phonons are strongly damped. Heat then also shifts their frequencies, which is left out, and can change the value by a third or more.", "In its harmonic spectrum, by frozen waves, a mode at Γ or on the zone's boundary is too soft, beside the calculation's noise, to be sure of its frequency or that it's real."]}, "run_times": {"this_property": ["Drawing of randomly displaced supercells: 1 s on 4 vCPUs (AMD EPYC).", "r²SCAN+rVV10 single point, 92 runs: from 4 s (60 atoms, 2 k-points) to 23 s (60 atoms, 2×2×2 k-mesh) on 16 vCPUs, summing to 12 min.", "r²SCAN+rVV10 single point, 30 runs: from 9 s to 12 s (both of those: 36 atoms, 4 k-points) on 4 vCPUs (AMD EPYC), summing to 5.2 min.", "r²SCAN DFPT permittivity and Born charges with their ground state (12 atoms, 36 k-points, further k-points of its own for the field's response): 13 s on 16 vCPUs (Intel Xeon).", "phono3py and FourPhonon, phonon Boltzmann transport with three-phonon scattering and randomly sampled four-phonon processes, after a fit of force constants to given forces (12 atoms, 850 three-phonon q-points): 8.4 min on 16 vCPUs (AMD EPYC).", "Together these used 5.9 vCPU-hours."]}}